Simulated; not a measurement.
{"formula": "BaMgPdAu", "space_group": "R3m", "property": "Mössbauer parameters", "of": {"nucleus": "197Au"}, "method": {"name": "r²SCAN", "program": "dft", "known_error": "Those of linear gold(I) were 11 to 38% too small, and those of square-planar gold(III) up to 1.9 mm/s off, most of all where the measured one is near zero."}, "notes": ["Spin–orbit coupling is left out, which can move the gradients at and beside Au. In our tests it moved some heavy elements' by next to nothing, and Bi's in Bi₂Se₃ by over half.", "The line was fitted to shifts from −1.47 to +2.45 mm/s, so one outside that range may be further off."], "structure": {"cell": {"a": 4.632, "c": 16.822}, "sites": [["Ba", "3a", 0, 0, 0], ["Mg", "3a", 0, 0, 0.496], ["Pd", "3a", 0, 0, 0.802], ["Au", "3a", 0, 0, 0.2007]], "relaxed_in": "r²SCAN", "starting_structure": "a calculated one from the Alexandria database"}, "values": {"sites": {"Au": {"isomer_shift_mm_per_s": null, "quadrupole_splitting_mm_per_s": 2.19, "Vzz_1e21_V_per_m2": 20.7, "asymmetry": 0, "Vzz_axis": "along c"}}}, "ground_state": {"method": "r²SCAN", "program": "dft", "energy_above_hull_meV_per_atom": 82, "magnetic_order": "none"}, "notes_on_the_results": {"notes": ["The parameters are for atoms at rest. Velocities are for the γ ray of 77.3 keV. The splitting has the sign of eQVzz, for the ground level's tabulated quadrupole moment Q of +547 mb (Stone, IAEA, INDC(NDS)-0833, 2021).", "At Au the isomer shift comes out as +5.78 mm/s.", "By Löwdin's projections in the DFT code, Au's d orbitals hold 9.77 electrons, and dxy + dx²−y² − (dxz + dyz)/2 − dz² is 0.00, with z along the axis of Vzz. These counts move charge from anions to cations, so they compare only between sites with like neighbours, and to about 0.03 electron. A positive imbalance makes Vzz more positive, but uneven p orbitals, which aren't counted, often outweigh it.", "The isomer shift is against a source in Pt, from the density at the nucleus by a straight line that is fitted to the measured shifts of 12 sites. It misses those by nearly a fifth of their range, so the shift isn't given as a value."]}, "run_times": {"this_property": ["r²SCAN single point with electric field gradients (4 atoms, 12,348 k-points): 7.3 min on 4 vCPUs (Intel Xeon).", "r²SCAN single point with electric field gradients on a coarser k-mesh as a check (4 atoms, 4,500 k-points): 95 s on 4 vCPUs (Intel Xeon).", "r²SCAN single point (4 atoms, 2,646 k-points): 62 s on 4 vCPUs (AMD EPYC).", "Together these used 40 vCPU-minutes."]}}